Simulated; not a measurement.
{"formula": "NbCd3", "space_group": "Pm-3m", "property": "relaxed structure and formation energy", "method": {"name": "r²SCAN", "program": "dft", "known_error": "On alloys and other crystals with few anions or none in our tests, it missed measured formation enthalpies by 0.05 eV per atom and volumes by 1.5% on average. Its competing phases and elements may have used one too. Put on one zero, their energies agreed within 0.13 meV per atom in nine of ten, but about one magnetic run in fifty ended in another state."}, "notes": ["A learned potential took the relaxation's first steps, and DFT finished it. No distortion of lower symmetry was looked for, except any that an order of spins or orbitals brings, so the crystal may be unstable against one.", "The hull is built from a list of measured and predicted phases of these elements, in the same method. Most of those were relaxed by a learned potential and then loosely by DFT, which in a few left the potential's cell as it was.", "In our tests the cohesive energies of 22 transition metals missed by 0.4 eV per atom on average, and a compound carries its elements' errors in proportion.", "The states at the Fermi level are averaged over about 0.1 eV.", "The formation energy is relative to bcc Nb and hcp Cd.", "Our list of phases has no other structure of this formula, so none was compared."], "structure": {"cell": {"a": 4.272}, "sites": [["Nb", "1a", 0, 0, 0], ["Cd", "3c", 0, 0.5, 0.5]], "relaxed_in": "r²SCAN", "before_relaxation": {"source": "a measured one from the Crystallography Open Database", "space_group": "Pm-3m", "cell": {"a": 4.215}, "sites": [["Nb", "1a", 0, 0, 0], ["Cd", "3c", 0, 0.5, 0.5]]}}, "values": {"formation_energy_eV_per_atom": 0.105, "energy_above_hull_meV_per_atom": 105, "cohesive_energy_eV_per_atom": 2.31, "band_gap_eV": 0.0, "states_at_fermi_level_per_eV_per_atom": 0.4, "unenhanced_sommerfeld_coefficient_mJ_per_K2_per_mol_of_atoms": 0.95, "density_g_per_cm3": 9.16, "volume_Å3_per_atom": 19.49, "magnetic_order": "none", "dimensions_of_bonding": 3, "is_polar": false, "nearest_neighbours_Å": {"Nb–Cd": 3.02}, "neighbours": {"Nb": "12 Cd at 3.02 Å [cuboctahedron]", "Cd": "4 Nb at 3.02 Å and 8 Cd at 3.02 Å [cuboctahedron]"}, "lowest_mixture_of_other_formulas": [{"formula": "Cd", "share_of_atoms": 0.75}, {"formula": "Nb", "share_of_atoms": 0.25}], "energy_above_that_mixture_meV_per_atom": 105}, "measured": ["Measured at an unlisted temperature: a = 4.215 Å (Acta Crystallographica 21, 451, 1966; COD 2310296). The relaxed volume is 4.1% larger.", "Measured: volume 18.72 Å³/atom (diffraction)."], "notes_on_the_results": {"notes": ["The relaxed crystal is itself among the listed phases, one from the Materials Project, and the Materials Project or the COD lists a sample in its space group.", "No lower state came from starting with parallel or opposed spins. The first, coarse run had moments, which died in the relaxation."]}, "run_times": {"relaxation_and_ground_state": ["r²SCAN single point, 9 runs: from 5 s (4 atoms, 500 k-points, light settings) to 12 s (8 atoms, 216 k-points, spin-polarised, light settings) on 4 vCPUs (AMD EPYC), summing to 64 s.", "r²SCAN relaxation, 3 runs (4 atoms, 4 steps): from 8 s (500 k-points, spin-polarised) to 14 s (2,916 k-points) on 4 vCPUs (AMD EPYC), summing to 36 s.", "r²SCAN single point with band energies (4 atoms, 9×9×9 k-mesh, bands at 118 k-points): 7 s on 4 vCPUs (AMD EPYC).", "Together these used 7.1 vCPU-minutes."]}}